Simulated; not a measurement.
{"series": "Ag adatoms at steps of Al", "what_changes": "the step", "about": "These values are gathered from the members' own records, and the series may have further members that aren't given here. A pair of members is compared in the methods that have both. The methods disagree on it if two put it in opposite orders, each by more than any stated margin, and it's otherwise too close to tell if one is within that margin. Signs are counted likewise. A percentage is null where the mean size is within the margin. Agreement between methods doesn't show that they're right.", "quantities": [{"quantity": "barrier for hopping along the step's foot, in eV", "methods_and_checks": ["Plane-wave PAW in the DFT code. Sites and paths were searched on a learned potential that was corrected to each member's first method, and were converged in every semilocal one, while any hybrid's values are single points. The steps lie only four to six rows apart, and wider terraces weren't tried. That, the slab's thinness and its k-mesh can each move a small value by a large part of itself. A barrier for hopping is the highest saddle on the lowest route that was found from the adatom's lowest site to a copy of it, less that site's energy. Against 5 measured barriers along steps, r²SCAN+rVV10's median error is 35% (0.27 eV), and against 10 measured Ehrlich–Schwoebel barriers it is 0.15 eV (120% of their mean size), with 0.68 eV the worst. PBEsol's are 39% and 136%, and RPBE's 30% and 98%. Always guessing the median measured value would err by 18% and 0.05 eV (44%), so both miss our marks. It was noticed afterwards that one measured descent probably counts from a trap at the step's brink. Counted so, r²SCAN+rVV10's median error falls to 0.10 eV (85%), which still misses. Real steps have kinks, at which descent can be easier."], "members": [{"member": "a B step (with a triangular microfacet) of Al(111)", "r²SCAN+rVV10": 0.469, "PBEsol": 0.468, "RPBE": 0.367}, {"member": "a close-packed step of Al(100)", "r²SCAN+rVV10": 0.408, "PBEsol": 0.408, "RPBE": 0.322}, {"member": "an A step (with a square microfacet) of Al(111)", "r²SCAN+rVV10": 0.375, "PBEsol": 0.372, "RPBE": 0.29}], "agreement": {"margin": 0.02, "all methods": {"on_each_member's_sign": {"agree": 3, "disagree": 0}, "on_each_pair's_order": {"agree": 3, "disagree": 0}}, "PBEsol against r²SCAN+rVV10": {"on_each_member's_sign": {"agree": 3, "disagree": 0}, "on_each_pair's_order": {"agree": 3, "disagree": 0}, "mean_difference": -0.00133, "mean_absolute_difference_as_percent_of_the_mean_size": 0.3, "mean_absolute_difference_in_changes_between_members_as_percent_of_their_mean_size": 3.2}, "RPBE against r²SCAN+rVV10": {"on_each_member's_sign": {"agree": 3, "disagree": 0}, "on_each_pair's_order": {"agree": 3, "disagree": 0}, "mean_difference": -0.091, "mean_absolute_difference_as_percent_of_the_mean_size": 21.8, "mean_absolute_difference_in_changes_between_members_as_percent_of_their_mean_size": 18.1}}}, {"quantity": "Ehrlich–Schwoebel barrier, by a hop, in eV", "methods_and_checks": ["Plane-wave PAW in the DFT code. Sites and paths were searched on a learned potential that was corrected to each member's first method, and were converged in every semilocal one, while any hybrid's values are single points. The steps lie only four to six rows apart, and wider terraces weren't tried. That, the slab's thinness and its k-mesh can each move a small value by a large part of itself. An Ehrlich–Schwoebel barrier is the descent's saddle less that of the terrace's hop. Against 5 measured barriers along steps, r²SCAN+rVV10's median error is 35% (0.27 eV), and against 10 measured Ehrlich–Schwoebel barriers it is 0.15 eV (120% of their mean size), with 0.68 eV the worst. PBEsol's are 39% and 136%, and RPBE's 30% and 98%. Always guessing the median measured value would err by 18% and 0.05 eV (44%), so both miss our marks. It was noticed afterwards that one measured descent probably counts from a trap at the step's brink. Counted so, r²SCAN+rVV10's median error falls to 0.10 eV (85%), which still misses. Real steps have kinks, at which descent can be easier."], "members": [{"member": "a B step (with a triangular microfacet) of Al(111)", "r²SCAN+rVV10": 0.133, "PBEsol": 0.159, "RPBE": 0.001}, {"member": "a close-packed step of Al(100)", "r²SCAN+rVV10": 0.108, "PBEsol": 0.109, "RPBE": 0.026}, {"member": "an A step (with a square microfacet) of Al(111)", "r²SCAN+rVV10": 0.011, "PBEsol": 0.066, "RPBE": -0.084}], "agreement": {"margin": 0.02, "all methods": {"on_each_member's_sign": {"agree": 1, "disagree": 1, "too_close_to_tell": 1}, "on_each_pair's_order": {"agree": 2, "disagree": 1}}, "PBEsol against r²SCAN+rVV10": {"on_each_member's_sign": {"agree": 2, "disagree": 0, "too_close_to_tell": 1}, "on_each_pair's_order": {"agree": 3, "disagree": 0}, "mean_difference": 0.0273, "mean_absolute_difference_as_percent_of_the_mean_size": 32.5, "mean_absolute_difference_in_changes_between_members_as_percent_of_their_mean_size": 44.3}, "RPBE against r²SCAN+rVV10": {"on_each_member's_sign": {"agree": 1, "disagree": 0, "too_close_to_tell": 2}, "on_each_pair's_order": {"agree": 2, "disagree": 1}, "mean_difference": -0.103, "mean_absolute_difference_as_percent_of_the_mean_size": 122.6, "mean_absolute_difference_in_changes_between_members_as_percent_of_their_mean_size": 41.0}}}, {"quantity": "Ehrlich–Schwoebel barrier, by exchange, in eV", "methods_and_checks": ["Plane-wave PAW in the DFT code. Sites and paths were searched on a learned potential that was corrected to each member's first method, and were converged in every semilocal one, while any hybrid's values are single points. The steps lie only four to six rows apart, and wider terraces weren't tried. That, the slab's thinness and its k-mesh can each move a small value by a large part of itself. An Ehrlich–Schwoebel barrier is the descent's saddle less that of the terrace's hop. Against 5 measured barriers along steps, r²SCAN+rVV10's median error is 35% (0.27 eV), and against 10 measured Ehrlich–Schwoebel barriers it is 0.15 eV (120% of their mean size), with 0.68 eV the worst. PBEsol's are 39% and 136%, and RPBE's 30% and 98%. Always guessing the median measured value would err by 18% and 0.05 eV (44%), so both miss our marks. It was noticed afterwards that one measured descent probably counts from a trap at the step's brink. Counted so, r²SCAN+rVV10's median error falls to 0.10 eV (85%), which still misses. Real steps have kinks, at which descent can be easier."], "members": [{"member": "a B step (with a triangular microfacet) of Al(111)", "r²SCAN+rVV10": 0.001, "PBEsol": -0.044, "RPBE": 0.006}, {"member": "a close-packed step of Al(100)", "r²SCAN+rVV10": 0.095, "PBEsol": -0.026, "RPBE": 0.241}, {"member": "an A step (with a square microfacet) of Al(111)", "r²SCAN+rVV10": -0.099, "PBEsol": -0.119, "RPBE": -0.061}], "agreement": {"margin": 0.02, "all methods": {"on_each_member's_sign": {"agree": 1, "disagree": 1, "too_close_to_tell": 1}, "on_each_pair's_order": {"agree": 2, "disagree": 0, "too_close_to_tell": 1}}, "PBEsol against r²SCAN+rVV10": {"on_each_member's_sign": {"agree": 1, "disagree": 1, "too_close_to_tell": 1}, "on_each_pair's_order": {"agree": 2, "disagree": 0, "too_close_to_tell": 1}, "mean_difference": -0.062, "mean_absolute_difference_as_percent_of_the_mean_size": 95.4, "mean_absolute_difference_in_changes_between_members_as_percent_of_their_mean_size": 52.1}, "RPBE against r²SCAN+rVV10": {"on_each_member's_sign": {"agree": 2, "disagree": 0, "too_close_to_tell": 1}, "on_each_pair's_order": {"agree": 3, "disagree": 0}, "mean_difference": 0.063, "mean_absolute_difference_as_percent_of_the_mean_size": 96.9, "mean_absolute_difference_in_changes_between_members_as_percent_of_their_mean_size": 72.7}}}, {"quantity": "energy at the step's foot, from the terrace, in eV", "methods_and_checks": ["Plane-wave PAW in the DFT code. Sites and paths were searched on a learned potential that was corrected to each member's first method, and were converged in every semilocal one, while any hybrid's values are single points. The steps lie only four to six rows apart, and wider terraces weren't tried. That, the slab's thinness and its k-mesh can each move a small value by a large part of itself. It is negative where the step's foot binds the adatom more strongly than the terrace does. It wasn't checked against measurements."], "members": [{"member": "a B step (with a triangular microfacet) of Al(111)", "r²SCAN+rVV10": -0.754, "PBEsol": -0.767, "RPBE": -0.542}, {"member": "a close-packed step of Al(100)", "r²SCAN+rVV10": -0.196, "PBEsol": -0.199, "RPBE": -0.112}, {"member": "an A step (with a square microfacet) of Al(111)", "r²SCAN+rVV10": -0.779, "PBEsol": -0.75, "RPBE": -0.526}], "agreement": {"margin": 0.02, "all methods": {"on_each_member's_sign": {"agree": 3, "disagree": 0}, "on_each_pair's_order": {"agree": 2, "disagree": 0, "too_close_to_tell": 1}}, "PBEsol against r²SCAN+rVV10": {"on_each_member's_sign": {"agree": 3, "disagree": 0}, "on_each_pair's_order": {"agree": 2, "disagree": 0, "too_close_to_tell": 1}, "mean_difference": 0.00433, "mean_absolute_difference_as_percent_of_the_mean_size": 2.6, "mean_absolute_difference_in_changes_between_members_as_percent_of_their_mean_size": 7.2}, "RPBE against r²SCAN+rVV10": {"on_each_member's_sign": {"agree": 3, "disagree": 0}, "on_each_pair's_order": {"agree": 2, "disagree": 0, "too_close_to_tell": 1}, "mean_difference": 0.183, "mean_absolute_difference_as_percent_of_the_mean_size": 31.8, "mean_absolute_difference_in_changes_between_members_as_percent_of_their_mean_size": 29.0}}}, {"quantity": "adsorption energy at the step's foot, in eV", "methods_and_checks": ["Plane-wave PAW in the DFT code. Sites and paths were searched on a learned potential that was corrected to each member's first method, and were converged in every semilocal one, while any hybrid's values are single points. The steps lie only four to six rows apart, and wider terraces weren't tried. That, the slab's thinness and its k-mesh can each move a small value by a large part of itself. An adsorption energy is from the clean slab and the free atom, and is negative where the atom binds. Against 26 measured adsorption energies of metal atoms, nearly all on metals, r²SCAN+rVV10's median error is 26% (0.53 eV; always guessing the measured median gives 15%), and it binds too strongly in 21. That misses our mark of 10%."], "members": [{"member": "a B step (with a triangular microfacet) of Al(111)", "r²SCAN+rVV10": -3.06, "PBEsol": -3.18, "RPBE": -2.213}, {"member": "a close-packed step of Al(100)", "r²SCAN+rVV10": -3.093, "PBEsol": -3.177, "RPBE": -2.227}, {"member": "an A step (with a square microfacet) of Al(111)", "r²SCAN+rVV10": -3.151, "PBEsol": -3.223, "RPBE": -2.259}], "agreement": {"margin": 0.02, "all methods": {"on_each_member's_sign": {"agree": 3, "disagree": 0}, "on_each_pair's_order": {"agree": 2, "disagree": 0, "too_close_to_tell": 1}}, "PBEsol against r²SCAN+rVV10": {"on_each_member's_sign": {"agree": 3, "disagree": 0}, "on_each_pair's_order": {"agree": 2, "disagree": 0, "too_close_to_tell": 1}, "mean_difference": -0.092, "mean_absolute_difference_as_percent_of_the_mean_size": 3.0, "mean_absolute_difference_in_changes_between_members_as_percent_of_their_mean_size": 52.7}, "RPBE against r²SCAN+rVV10": {"on_each_member's_sign": {"agree": 3, "disagree": 0}, "on_each_pair's_order": {"agree": 2, "disagree": 0, "too_close_to_tell": 1}, "mean_difference": 0.868, "mean_absolute_difference_as_percent_of_the_mean_size": 28.0, "mean_absolute_difference_in_changes_between_members_as_percent_of_their_mean_size": 49.5}}}]}